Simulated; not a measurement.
{"formula": "KGaPo2", "space_group": "I4/mcm", "property": "Bader charges", "method": {"name": "r²SCAN+rVV10, with Bader's analysis of the density", "program": "our DFT code", "known_error": "In our tests on over 100 crystals, our DFT code's and VASP's mean charges of an element differed by 0.01 e in the median, and by about 0.3 e at most, in perchlorates, where our DFT code's match a calculation with all the electrons."}, "notes": ["A Bader charge is not an oxidation state: in a salt it's usually smaller, and in an alloy it also counts how the atoms share the space.", "Our own script averages the atoms' charges, and gives any maximum of the density on a bond between two like atoms of a non-metal or metalloid to those atoms.", "The values leave out spin–orbit coupling.", "The remaining notes are on the crystal's structure and ground state.", "Nearly all the compounds of Po from which the hull is built are copies of like elements' compounds, so a missing competing phase is likelier than usual.", "Without spin–orbit coupling, the gap in r²SCAN+rVV10 of a compound of Pb, Bi or Po can be far wider than the real one, as it is in PbTe and Bi₂Te₃.", "With spin–orbit coupling a gap in r²SCAN+rVV10 is usually too narrow, so it needn't be nearer the real one than the gap without."], "values": {"mean_charges_e": {"K": 0.78, "Ga": 0.53, "Po": -0.65}, "mean_basin_volumes_Å3": {"K": 21.6, "Ga": 19.5, "Po": 46.9}}, "structure": {"cell": {"a": 8.704, "c": 7.127}, "sites": [["K", "4a", 0, 0, 0.25], ["Ga", "4b", 0, 0.5, 0.25], ["Po", "8h", 0.1705, 0.6705, 0]], "relaxed_in": "r²SCAN+rVV10", "starting_structure": "a guess, made by putting other elements into another crystal's structure, with its cell estimated from like compounds, by learned potentials and a fit to DFT's volumes"}, "ground_state": {"method": "r²SCAN+rVV10", "program": "our DFT code", "energy_above_hull_meV_per_atom": 0, "magnetic_order": "none"}, "run_times": {"this_property": ["Our DFT code, r²SCAN+rVV10 single point with Bader charges (8 atoms, 144 k-points): 32 s on 4 vCPUs (Intel Xeon)."]}}